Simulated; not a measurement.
{"pair": "C–Sc", "atomic_numbers": [6, 21], "series": ["Short-range repulsion between C and another atom", "Short-range repulsion between Sc and another atom"], "about": "The energy of two neutral atoms as they're pushed together, over that of the separate atoms in the same method. It sets how an ion scatters and slows in plasma etching, sputtering and implantation. Each value is that of the lowest electronic state found with the nuclei at rest. A real collision can be too fast to stay in that state, and can eject electrons, and in a solid the neighbours change the last few eV.", "method": "All-electron calculations in PySCF, spin-unrestricted, with scalar relativity (spin-free X2C), Gaussian nuclei, density fitting and no spin–orbit coupling. The basis is Dyall's uncontracted all-electron triple-zeta one, to which we added even-tempered diffuse functions, and d and f functions in its gaps. It has no counterpoise correction. Of the functionals, r²SCAN is the main one, and only ωB97M-V has a term for dispersion.", "search": "At each distance r²SCAN searched the spins and the numbers of filled σ, π, δ and φ orbitals, in the like double-zeta basis, with real orbitals and the symmetry C2v. It moved one electron at a time, tried the neighbouring distances' configurations and orbitals, and tried opposite spins on the two atoms. The other methods ranked up to twelve of its configurations within 2 eV of its lowest, in that basis. Its own lowest few and each of theirs were then run in the triple-zeta basis, where each method gives its lowest. They all start from r²SCAN's orbitals, so they can miss a state that it puts higher or lacks, as where Hartree–Fock would part the two spins further, or slide into another of the same symmetry. No solution's stability was tested, so one may be a saddle point, and too high. For each free atom, up to eight within 2 eV were run in every method. A d-block atom was also run from every high-spin filling of its s and d orbitals, and of their hybrids. Under about 100 eV, Hartree–Fock then made a like search of its own for the pair, and gives the lower of its two results. MP2 and CCSD(T) weren't run on that search's states.", "correlated_methods": "CCSD(T) is unrestricted MP2 in the triple-zeta basis, plus the difference between CCSD(T) and MP2 in the double-zeta one, without its highest empty orbitals. For the pair it's the lowest over the configurations that are lowest in r²SCAN, ωB97M-V or MP2. A run with an amplitude over 0.6 has broken down, and isn't counted, for the pair or for an atom. CCSD(T) also needs the same Hartree–Fock determinant in both bases. So under 100 eV it isn't given where a jump in the difference between their MP2 correlation energies suggests otherwise, as at about 0.2% of points. MP2 and CCSD(T) correlate all 27 electrons.", "formulas": "ZBL, Kr–C and Molière aren't calculations of this pair. They're the general screened Coulomb formulas that simulators of sputtering and implantation use, with the last two on Firsov's screening length, as in SDTrimSP's manual (Mutzke et al., report IPP 2019-02).", "numerical_checks": "A sample of 89 pairs was searched again, about twice as widely. Atoms with open d shells are the hardest to search, and there is one such atom in 39 of those pairs, and two in 14. Of the sample's 1845 distances, the second search was over 0.05 eV lower at 5 (at worst by 0.08 eV, for Mg–La at 2.2 Å, or 4% of its energy of 2.11 eV), and the first at 4 (at worst by 0.12 eV, for Br–Zr at 2 Å, or 7.1% of its energy of -1.67 eV). At 24 test geometries of 12 pairs, a much finer grid, exact integrals on the same density, and dropping fewer nearly dependent functions each moved r²SCAN's repulsion by at most 0.004 eV, and at most 0.7%.", "lab_check": "This sort of pair hasn't been checked against measurements, which we have only for pairs of noble gases. Pairs of noble gases missed our check against 26 curves of 14 pairs, which were fitted to the scattering of fast beams between 1954 and 1974, and mostly come from one review (Leonas, Sov. Phys. Usp. 15, 266 (1973)). At the middles of those curves, from 0.4 to 78 eV, r²SCAN's closest approach is off by a mean 5.4% (the mark was 5%, the signed mean is +3.7% and the worst 13%), CCSD(T)'s by 5.4% and the ZBL formula's by 9.7%. In its changes between pairs, of a mean 0.61 Å, r²SCAN is off by 21% (the mark was a third), with the right sign in 219 of the 222 over 0.1 Å.", "free_atoms_in_r²SCAN": {"C": {"spin": 2, "highest_filled_level_eV": -6.57}, "Sc": {"spin": 1, "highest_filled_level_eV": -3.69}}, "energies_eV": [{"distance_Å": 0.1, "r²SCAN": 9321.8, "LDA": 9313.3, "PBE0": 9321.4, "ωB97M-V": 9324.2, "Hartree–Fock": 9332.3, "MP2": 9322.1, "CCSD(T)": 9324.5, "ZBL": 9044.5, "Kr–C": 9359.9, "Molière": 8934.2}, {"distance_Å": 0.125, "r²SCAN": 6551.4, "LDA": 6542.2, "PBE0": 6550.8, "ωB97M-V": 6553.5, "Hartree–Fock": 6561.8, "MP2": 6552.1, "CCSD(T)": 6554.4, "ZBL": 6304.4, "Kr–C": 6541.0, "Molière": 6255.9}, {"distance_Å": 0.15, "r²SCAN": 4840.3, "LDA": 4831.1, "PBE0": 4840.0, "ωB97M-V": 4842.5, "Hartree–Fock": 4851.2, "MP2": 4842.0, "CCSD(T)": 4844.1, "ZBL": 4611.9, "Kr–C": 4803.4, "Molière": 4600.6}, {"distance_Å": 0.2, "r²SCAN": 2870.6, "LDA": 2862.3, "PBE0": 2870.3, "ωB97M-V": 2872.3, "Hartree–Fock": 2879.4, "MP2": 2872.4, "CCSD(T)": 2873.6, "ZBL": 2709.3, "Kr–C": 2856.0, "Molière": 2745.5}, {"distance_Å": 0.25, "r²SCAN": 1810.1, "LDA": 1803.1, "PBE0": 1809.9, "ωB97M-V": 1811.4, "Hartree–Fock": 1817.0, "MP2": 1811.1, "CCSD(T)": 1812.1, "ZBL": 1725.4, "Kr–C": 1848.8, "Molière": 1792.0}, {"distance_Å": 0.3, "r²SCAN": 1197.0, "LDA": 1190.9, "PBE0": 1196.9, "ωB97M-V": 1198.1, "Hartree–Fock": 1203.0, "MP2": 1197.6, "CCSD(T)": 1198.6, "ZBL": 1159.3, "Kr–C": 1264.7, "Molière": 1244.0}, {"distance_Å": 0.35, "r²SCAN": 828.0, "LDA": 822.5, "PBE0": 828.0, "ωB97M-V": 829.1, "Hartree–Fock": 833.9, "MP2": 828.6, "CCSD(T)": 829.6, "ZBL": 810.1, "Kr–C": 899.4, "Molière": 903.2}, {"distance_Å": 0.4, "r²SCAN": 597.0, "LDA": 591.9, "PBE0": 597.1, "ωB97M-V": 598.2, "Hartree–Fock": 602.8, "MP2": 597.6, "CCSD(T)": 598.6, "ZBL": 583.6, "Kr–C": 658.3, "Molière": 678.1}, {"distance_Å": 0.45, "r²SCAN": 445.3, "LDA": 440.5, "PBE0": 445.3, "ωB97M-V": 446.4, "Hartree–Fock": 451.0, "MP2": 446.0, "CCSD(T)": 447.0, "ZBL": 430.9, "Kr–C": 492.8, "Molière": 522.3}, {"distance_Å": 0.5, "r²SCAN": 339.0, "LDA": 334.7, "PBE0": 339.1, "ωB97M-V": 340.1, "Hartree–Fock": 344.5, "MP2": 339.8, "CCSD(T)": 340.8, "ZBL": 324.8, "Kr–C": 375.8, "Molière": 410.3}, {"distance_Å": 0.6, "r²SCAN": 196.6, "LDA": 193.1, "PBE0": 196.5, "ωB97M-V": 197.2, "Hartree–Fock": 200.6, "MP2": 197.2, "CCSD(T)": 197.9, "ZBL": 193.7, "Kr–C": 228.2, "Molière": 264.2}, {"distance_Å": 0.7, "r²SCAN": 110.2, "LDA": 107.4, "PBE0": 110.1, "ωB97M-V": 110.7, "Hartree–Fock": 113.8, "MP2": 110.8, "CCSD(T)": 111.5, "ZBL": 121.6, "Kr–C": 145.1, "Molière": 177.0}, {"distance_Å": 0.8, "r²SCAN": 61.09, "LDA": 58.61, "PBE0": 61.03, "ωB97M-V": 61.5, "Hartree–Fock": 64.46, "MP2": 61.65, "CCSD(T)": 62.31, "ZBL": 79.23, "Kr–C": 95.69, "Molière": 121.8}, {"distance_Å": 0.9, "r²SCAN": 33.75, "LDA": 31.54, "PBE0": 33.85, "ωB97M-V": 34.26, "Hartree–Fock": 37.26, "MP2": 34.5, "CCSD(T)": 35.14, "ZBL": 53.18, "Kr–C": 64.93, "Molière": 85.32}, {"distance_Å": 1.0, "r²SCAN": 18.15, "LDA": 16.14, "PBE0": 18.27, "ωB97M-V": 18.68, "Hartree–Fock": 22.37, "MP2": 18.82, "CCSD(T)": 19.67, "ZBL": 36.53, "Kr–C": 45.1, "Molière": 60.62}, {"distance_Å": 1.1, "r²SCAN": 9.232, "LDA": 7.409, "PBE0": 9.362, "ωB97M-V": 9.747, "Hartree–Fock": 13.59, "MP2": 9.811, "CCSD(T)": 10.64, "ZBL": 25.59, "Kr–C": 31.93, "Molière": 43.54}, {"distance_Å": 1.2, "r²SCAN": 3.996, "LDA": 2.329, "PBE0": 4.171, "ωB97M-V": 4.561, "Hartree–Fock": 8.398, "MP2": 4.534, "CCSD(T)": 5.359, "ZBL": 18.21, "Kr–C": 22.96, "Molière": 31.54}, {"distance_Å": 1.3, "r²SCAN": 0.773, "LDA": -0.767, "PBE0": 1.012, "ωB97M-V": 1.415, "Hartree–Fock": 5.249, "MP2": 1.303, "CCSD(T)": 2.111, "ZBL": 13.15, "Kr–C": 16.72, "Molière": 23.01}, {"distance_Å": 1.4, "r²SCAN": -1.285, "LDA": -2.72, "PBE0": -0.982, "ωB97M-V": -0.553, "Hartree–Fock": 3.258, "MP2": -0.735, "CCSD(T)": 0.036, "ZBL": 9.616, "Kr–C": 12.3, "Molière": 16.89}, {"distance_Å": 1.5, "r²SCAN": -2.581, "LDA": -3.929, "PBE0": -2.221, "ωB97M-V": -1.752, "Hartree–Fock": 1.818, "MP2": -2.019, "CCSD(T)": -1.281, "ZBL": 7.113, "Kr–C": 9.129, "Molière": 12.46}], "closest_approach": {"about": "The turning point of a head-on collision with that energy in the centre-of-mass frame, by interpolating each method's energies.", "values": [{"energy_eV": 1, "distance_Å": {"r²SCAN": 1.291, "LDA": 1.237, "PBE0": 1.3, "ωB97M-V": 1.317, "MP2": 1.312, "CCSD(T)": 1.348, "ZBL": 2.248, "Kr–C": 2.304, "Molière": 2.377}, "formulas'_errors_in_%_of_r²SCAN's_distance": {"ZBL": 74.1, "Kr–C": 78.4, "Molière": 84.1}, "of_the_methods_but_Hartree–Fock": {"spread_in_%_of_r²SCAN's_distance": 8.6, "against_ZBL": "all stop the atoms closer together"}}, {"energy_eV": 3, "distance_Å": {"r²SCAN": 1.226, "LDA": 1.183, "PBE0": 1.232, "ωB97M-V": 1.244, "Hartree–Fock": 1.415, "MP2": 1.242, "CCSD(T)": 1.268, "ZBL": 1.807, "Kr–C": 1.893, "Molière": 1.986}, "formulas'_errors_in_%_of_r²SCAN's_distance": {"ZBL": 47.4, "Kr–C": 54.4, "Molière": 62.0}, "of_the_methods_but_Hartree–Fock": {"spread_in_%_of_r²SCAN's_distance": 6.9, "against_ZBL": "all stop the atoms closer together"}}, {"energy_eV": 10, "distance_Å": {"r²SCAN": 1.089, "LDA": 1.064, "PBE0": 1.091, "ωB97M-V": 1.096, "Hartree–Fock": 1.163, "MP2": 1.097, "CCSD(T)": 1.11, "ZBL": 1.387, "Kr–C": 1.469, "Molière": 1.573}, "formulas'_errors_in_%_of_r²SCAN's_distance": {"ZBL": 27.4, "Kr–C": 34.9, "Molière": 44.5}, "of_the_methods_but_Hartree–Fock": {"spread_in_%_of_r²SCAN's_distance": 4.2, "against_ZBL": "all stop the atoms closer together"}}, {"energy_eV": 30, "distance_Å": {"r²SCAN": 0.919, "LDA": 0.908, "PBE0": 0.92, "ωB97M-V": 0.922, "Hartree–Fock": 0.942, "MP2": 0.924, "CCSD(T)": 0.928, "ZBL": 1.055, "Kr–C": 1.119, "Molière": 1.216}, "formulas'_errors_in_%_of_r²SCAN's_distance": {"ZBL": 14.7, "Kr–C": 21.7, "Molière": 32.2}, "of_the_methods_but_Hartree–Fock": {"spread_in_%_of_r²SCAN's_distance": 2.1, "against_ZBL": "all stop the atoms closer together"}}, {"energy_eV": 100, "distance_Å": {"r²SCAN": 0.717, "LDA": 0.712, "PBE0": 0.717, "ωB97M-V": 0.717, "Hartree–Fock": 0.723, "MP2": 0.718, "CCSD(T)": 0.719, "ZBL": 0.745, "Kr–C": 0.789, "Molière": 0.855}, "formulas'_errors_in_%_of_r²SCAN's_distance": {"ZBL": 3.9, "Kr–C": 10.1, "Molière": 19.3}, "of_the_methods_but_Hartree–Fock": {"spread_in_%_of_r²SCAN's_distance": 1.0, "against_ZBL": "all stop the atoms closer together"}}, {"energy_eV": 300, "distance_Å": {"r²SCAN": 0.522, "LDA": 0.52, "PBE0": 0.522, "ωB97M-V": 0.523, "Hartree–Fock": 0.526, "MP2": 0.523, "CCSD(T)": 0.523, "ZBL": 0.515, "Kr–C": 0.544, "Molière": 0.57}, "formulas'_errors_in_%_of_r²SCAN's_distance": {"ZBL": -1.5, "Kr–C": 4.1, "Molière": 9.1}, "of_the_methods_but_Hartree–Fock": {"spread_in_%_of_r²SCAN's_distance": 0.7, "against_ZBL": "all stop the atoms farther apart"}}, {"energy_eV": 1000, "distance_Å": {"r²SCAN": 0.3237, "LDA": 0.3229, "PBE0": 0.3237, "ωB97M-V": 0.3238, "Hartree–Fock": 0.3245, "MP2": 0.3238, "CCSD(T)": 0.3239, "ZBL": 0.32, "Kr–C": 0.3339, "Molière": 0.3334}, "formulas'_errors_in_%_of_r²SCAN's_distance": {"ZBL": -1.1, "Kr–C": 3.2, "Molière": 3.0}, "of_the_methods_but_Hartree–Fock": {"spread_in_%_of_r²SCAN's_distance": 0.3, "against_ZBL": "all stop the atoms farther apart"}}, {"energy_eV": 3000, "distance_Å": {"r²SCAN": 0.1955, "LDA": 0.1952, "PBE0": 0.1955, "ωB97M-V": 0.1955, "Hartree–Fock": 0.1958, "MP2": 0.1955, "CCSD(T)": 0.1956, "ZBL": 0.1897, "Kr–C": 0.1948, "Molière": 0.1906}, "formulas'_errors_in_%_of_r²SCAN's_distance": {"ZBL": -3.0, "Kr–C": -0.3, "Molière": -2.5}, "of_the_methods_but_Hartree–Fock": {"spread_in_%_of_r²SCAN's_distance": 0.2, "against_ZBL": "all stop the atoms farther apart"}}]}, "momentum_transfer_cross_section": {"about": "The classical scattering integral of 1 − cos θ over the impact area, at that energy in the centre-of-mass frame, by our own quadrature. A calculated curve counts only where it's positive, so the pair's attraction is left out. The nuclear stopping is the energy that the moving atom loses to one at rest, integrated over the impact area, and so is that area times half its loss in a head-on collision. It's for the elements' mean masses, and leaves out electronic stopping.", "values": [{"energy_eV": 100, "area_Å²": {"r²SCAN": 1.91, "LDA": 1.89, "PBE0": 1.91, "ωB97M-V": 1.92, "MP2": 1.92, "CCSD(T)": 1.93, "ZBL": 2.19, "Kr–C": 2.47, "Molière": 2.93}, "formulas'_errors_in_%_of_r²SCAN's_area": {"ZBL": 14.5, "Kr–C": 28.9, "Molière": 52.8}, "nuclear_stopping": {"C on Sc": {"energy_in_the_laboratory_eV": 127, "eV_Å²": {"r²SCAN": 80.7, "ZBL": 92.5}}, "Sc on C": {"energy_in_the_laboratory_eV": 474, "eV_Å²": {"r²SCAN": 302.0, "ZBL": 346.0}}}}, {"energy_eV": 300, "area_Å²": {"r²SCAN": 1.1, "LDA": 1.09, "PBE0": 1.1, "ωB97M-V": 1.11, "MP2": 1.11, "CCSD(T)": 1.11, "ZBL": 1.1, "Kr–C": 1.23, "Molière": 1.4}, "formulas'_errors_in_%_of_r²SCAN's_area": {"ZBL": -0.6, "Kr–C": 11.4, "Molière": 27.2}, "nuclear_stopping": {"C on Sc": {"energy_in_the_laboratory_eV": 380, "eV_Å²": {"r²SCAN": 140.0, "ZBL": 139.0}}, "Sc on C": {"energy_in_the_laboratory_eV": 1423, "eV_Å²": {"r²SCAN": 523.0, "ZBL": 519.0}}}}, {"energy_eV": 1000, "area_Å²": {"r²SCAN": 0.468, "LDA": 0.465, "PBE0": 0.468, "ωB97M-V": 0.469, "MP2": 0.469, "CCSD(T)": 0.469, "ZBL": 0.454, "Kr–C": 0.501, "Molière": 0.523}, "formulas'_errors_in_%_of_r²SCAN's_area": {"ZBL": -3.1, "Kr–C": 7.0, "Molière": 11.7}, "nuclear_stopping": {"C on Sc": {"energy_in_the_laboratory_eV": 1267, "eV_Å²": {"r²SCAN": 198.0, "ZBL": 191.0}}, "Sc on C": {"energy_in_the_laboratory_eV": 4743, "eV_Å²": {"r²SCAN": 739.0, "ZBL": 716.0}}}}, {"energy_eV": 3000, "area_Å²": {"r²SCAN": 0.184, "LDA": 0.183, "PBE0": 0.184, "ωB97M-V": 0.184, "MP2": 0.184, "CCSD(T)": 0.184, "ZBL": 0.175, "Kr–C": 0.188, "Molière": 0.184}, "formulas'_errors_in_%_of_r²SCAN's_area": {"ZBL": -4.6, "Kr–C": 2.4, "Molière": 0.3}, "nuclear_stopping": {"C on Sc": {"energy_in_the_laboratory_eV": 3802, "eV_Å²": {"r²SCAN": 233.0, "ZBL": 222.0}}, "Sc on C": {"energy_in_the_laboratory_eV": 14229, "eV_Å²": {"r²SCAN": 871.0, "ZBL": 830.0}}}}]}, "electronic_states": {"about": "In r²SCAN. The screening is the energy as a share of the bare nuclei's repulsion. The spin is the excess of electrons with one spin over those with the other, or 2S. Where S² is well over S(S + 1), the determinant mixes several spin states, and its spin needn't be the true ground state's. Other methods' spins are given where their lowest configuration's differs. A dipole is positive if the second atom's end is. The next configuration's energy is over the lowest's, and is given only where one that was run lies within 1 eV. It has to differ in its numbers of σ, π, δ or φ electrons, or of doubly filled orbitals.", "values": [{"distance_Å": 0.1, "screening": 0.514, "electrons": "13 σ, 12 π, 2 δ", "spin": 3, "S²": 3.75, "highest_filled_level_eV": -3.29, "dipole_D": 2.15, "starts_tried": 20}, {"distance_Å": 0.125, "screening": 0.451, "electrons": "13 σ, 12 π, 2 δ", "spin": 3, "S²": 3.75, "highest_filled_level_eV": -2.54, "dipole_D": 1.85, "starts_tried": 16}, {"distance_Å": 0.15, "screening": 0.4, "electrons": "13 σ, 12 π, 2 δ", "spin": 1, "S²": 1.49, "highest_filled_level_eV": -3.42, "dipole_D": 2.59, "spin_in_other_methods": {"LDA": 3, "PBE0": 3, "Hartree–Fock": 3, "MP2": 3, "CCSD(T)": 3}, "next_configuration_eV": 0.1, "starts_tried": 17}, {"distance_Å": 0.2, "screening": 0.316, "electrons": "13 σ, 12 π, 2 δ", "spin": 3, "S²": 3.75, "highest_filled_level_eV": -2.12, "dipole_D": 1.2, "spin_in_other_methods": {"PBE0": 1, "ωB97M-V": 1, "Hartree–Fock": 1, "MP2": 1, "CCSD(T)": 1}, "next_configuration_eV": 0.06, "starts_tried": 13}, {"distance_Å": 0.25, "screening": 0.249, "electrons": "14 σ, 12 π, 1 δ", "spin": 1, "S²": 0.75, "highest_filled_level_eV": -4.36, "dipole_D": 3.19, "spin_in_other_methods": {"LDA": 3}, "next_configuration_eV": 0.01, "starts_tried": 13}, {"distance_Å": 0.3, "screening": 0.198, "electrons": "14 σ, 12 π, 1 δ", "spin": 1, "S²": 0.75, "highest_filled_level_eV": -4.32, "dipole_D": 2.66, "next_configuration_eV": 0.32, "starts_tried": 12}, {"distance_Å": 0.35, "screening": 0.16, "electrons": "14 σ, 12 π, 1 δ", "spin": 1, "S²": 0.75, "highest_filled_level_eV": -4.31, "dipole_D": 2.03, "starts_tried": 12}, {"distance_Å": 0.4, "screening": 0.132, "electrons": "14 σ, 12 π, 1 δ", "spin": 1, "S²": 0.75, "highest_filled_level_eV": -3.44, "dipole_D": 1.27, "starts_tried": 12}, {"distance_Å": 0.45, "screening": 0.11, "electrons": "14 σ, 12 π, 1 δ", "spin": 1, "S²": 0.75, "highest_filled_level_eV": -2.15, "dipole_D": 0.51, "starts_tried": 8}, {"distance_Å": 0.5, "screening": 0.0934, "electrons": "14 σ, 12 π, 1 δ", "spin": 1, "S²": 0.75, "highest_filled_level_eV": -1.22, "dipole_D": 0.08, "starts_tried": 8}, {"distance_Å": 0.6, "screening": 0.065, "electrons": "15 σ, 12 π", "spin": 1, "S²": 0.75, "highest_filled_level_eV": -2.48, "dipole_D": -2.89, "next_configuration_eV": 0.09, "starts_tried": 8}, {"distance_Å": 0.7, "screening": 0.0425, "electrons": "15 σ, 12 π", "spin": 1, "S²": 0.75, "highest_filled_level_eV": -2.54, "dipole_D": -3.07, "next_configuration_eV": 0.56, "starts_tried": 8}, {"distance_Å": 0.8, "screening": 0.0269, "electrons": "15 σ, 12 π", "spin": 1, "S²": 0.75, "highest_filled_level_eV": -2.7, "dipole_D": -2.69, "next_configuration_eV": 0.76, "starts_tried": 8}, {"distance_Å": 0.9, "screening": 0.0167, "electrons": "15 σ, 12 π", "spin": 1, "S²": 0.75, "highest_filled_level_eV": -2.32, "dipole_D": -1.76, "starts_tried": 8}, {"distance_Å": 1.0, "screening": 0.01, "electrons": "15 σ, 12 π", "spin": 1, "S²": 0.75, "highest_filled_level_eV": -2.59, "dipole_D": 1.47, "starts_tried": 8}, {"distance_Å": 1.1, "screening": 0.0056, "electrons": "15 σ, 12 π", "spin": 1, "S²": 0.75, "highest_filled_level_eV": -3.05, "dipole_D": 3.46, "starts_tried": 8}, {"distance_Å": 1.2, "screening": 0.00264, "electrons": "15 σ, 12 π", "spin": 1, "S²": 0.75, "highest_filled_level_eV": -3.35, "dipole_D": 4.53, "starts_tried": 9}, {"distance_Å": 1.3, "screening": 0.000554, "electrons": "15 σ, 12 π", "spin": 1, "S²": 0.75, "highest_filled_level_eV": -3.49, "dipole_D": 5.15, "starts_tried": 11}, {"distance_Å": 1.4, "screening": -0.000992, "electrons": "15 σ, 12 π", "spin": 1, "S²": 0.75, "highest_filled_level_eV": -3.65, "dipole_D": 5.58, "starts_tried": 11}, {"distance_Å": 1.5, "screening": -0.00213, "electrons": "15 σ, 12 π", "spin": 1, "S²": 0.76, "highest_filled_level_eV": -3.83, "dipole_D": 5.97, "spin_in_other_methods": {"Hartree–Fock": 3}, "starts_tried": 14}]}, "convergence_with_the_basis": [{"distance_Å": 0.2, "r²SCAN_eV": {"double_zeta": 2877.1, "triple_zeta": 2870.6, "quadruple_zeta": 2870.1}, "triple_over_quadruple_in_%": 0.0}, {"distance_Å": 0.5, "r²SCAN_eV": {"double_zeta": 345.1, "triple_zeta": 339.0, "quadruple_zeta": 338.8}, "triple_over_quadruple_in_%": 0.1}, {"distance_Å": 0.9, "r²SCAN_eV": {"double_zeta": 35.5, "triple_zeta": 33.75, "quadruple_zeta": 33.66}, "triple_over_quadruple_in_%": 0.3}, {"distance_Å": 1.2, "r²SCAN_eV": {"double_zeta": 4.54, "triple_zeta": 3.996, "quadruple_zeta": 3.954}, "triple_over_quadruple_in_%": 1.1}], "against_VASP": {"about": "How close VASP's PAW files can come. These are other runs than those above: r²SCAN without spin and with Fermi smearing of 0.3 eV, for the pair and its atoms, so that both codes treat spin and occupations alike. The values are free energies. VASP had its PBE-made files, a cubic box of 11 Å and the stated cutoff. Its error is against PySCF with all electrons, and includes those of its frozen cores, its overlapping spheres, its cutoff and its box, and that of PySCF's basis. The box's reached 3.5% in tests with Cs, at 3 eV. VASP's error is given as a percentage only where the all-electron repulsion is over 3 eV. A null is a run that didn't converge or finish, as VASP's may not where its spheres overlap far.", "values": [{"distance_Å": 0.6, "all_electrons_eV": 195.1, "VASP_eV": {"C and Sc at 400 eV": 96.99, "C and Sc_sv at 400 eV": 233.2, "C_h_GW and Sc_sv_GW at 900 eV": 194.8}, "error_in_%": {"C and Sc at 400 eV": -50.3, "C and Sc_sv at 400 eV": 19.5, "C_h_GW and Sc_sv_GW at 900 eV": -0.1}}, {"distance_Å": 0.7, "all_electrons_eV": 108.9, "VASP_eV": {"C and Sc at 400 eV": 66.4, "C and Sc_sv at 400 eV": 138.2, "C_h_GW and Sc_sv_GW at 900 eV": 108.0}, "error_in_%": {"C and Sc at 400 eV": -39.0, "C and Sc_sv at 400 eV": 26.8, "C_h_GW and Sc_sv_GW at 900 eV": -0.8}}, {"distance_Å": 0.8, "all_electrons_eV": 59.87, "VASP_eV": {"C and Sc at 400 eV": 45.97, "C and Sc_sv at 400 eV": 79.92, "C_h_GW and Sc_sv_GW at 900 eV": 59.03}, "error_in_%": {"C and Sc at 400 eV": -23.2, "C and Sc_sv at 400 eV": 33.5, "C_h_GW and Sc_sv_GW at 900 eV": -1.4}}, {"distance_Å": 0.9, "all_electrons_eV": 32.63, "VASP_eV": {"C and Sc at 400 eV": 31.3, "C and Sc_sv at 400 eV": 44.78, "C_h_GW and Sc_sv_GW at 900 eV": 32.08}, "error_in_%": {"C and Sc at 400 eV": -4.1, "C and Sc_sv at 400 eV": 37.2, "C_h_GW and Sc_sv_GW at 900 eV": -1.7}}, {"distance_Å": 1.0, "all_electrons_eV": 17.26, "VASP_eV": {"C and Sc at 400 eV": 20.54, "C and Sc_sv at 400 eV": 24.06, "C_h_GW and Sc_sv_GW at 900 eV": 17.05}, "error_in_%": {"C and Sc at 400 eV": 19.1, "C and Sc_sv at 400 eV": 39.5, "C_h_GW and Sc_sv_GW at 900 eV": -1.2}}, {"distance_Å": 1.1, "all_electrons_eV": 8.423, "VASP_eV": {"C and Sc at 400 eV": 12.72, "C and Sc_sv at 400 eV": 12.06, "C_h_GW and Sc_sv_GW at 900 eV": 8.359}, "error_in_%": {"C and Sc at 400 eV": 51.0, "C and Sc_sv at 400 eV": 43.2, "C_h_GW and Sc_sv_GW at 900 eV": -0.8}}, {"distance_Å": 1.2, "all_electrons_eV": 3.166, "VASP_eV": {"C and Sc at 400 eV": 6.976, "C and Sc_sv at 400 eV": 5.071, "C_h_GW and Sc_sv_GW at 900 eV": 3.144}, "error_in_%": {"C and Sc at 400 eV": 120.3, "C and Sc_sv at 400 eV": 60.2, "C_h_GW and Sc_sv_GW at 900 eV": -0.7}}, {"distance_Å": 1.3, "all_electrons_eV": -0.102, "VASP_eV": {"C and Sc at 400 eV": 2.646, "C and Sc_sv at 400 eV": 0.882, "C_h_GW and Sc_sv_GW at 900 eV": -0.111}}, {"distance_Å": 1.4, "all_electrons_eV": -2.18, "VASP_eV": {"C and Sc at 400 eV": -0.489, "C and Sc_sv at 400 eV": -1.672, "C_h_GW and Sc_sv_GW at 900 eV": -2.181}}, {"distance_Å": 1.5, "all_electrons_eV": -3.478, "VASP_eV": {"C and Sc at 400 eV": -2.552, "C and Sc_sv at 400 eV": -3.202, "C_h_GW and Sc_sv_GW at 900 eV": -3.472}}, {"distance_Å": 1.6, "all_electrons_eV": -4.234, "VASP_eV": {"C and Sc at 400 eV": -3.773, "C and Sc_sv at 400 eV": -4.064, "C_h_GW and Sc_sv_GW at 900 eV": -4.223}}, {"distance_Å": 1.8, "all_electrons_eV": -4.734, "VASP_eV": {"C and Sc at 400 eV": -4.657, "C and Sc_sv at 400 eV": -4.644, "C_h_GW and Sc_sv_GW at 900 eV": -4.717}}]}, "run_times": ["a free atom's levels in PySCF, in r²SCAN and then Hartree–Fock, to choose its frozen core, 2 runs (1 atoms): 2 to 15 s each on 16 vCPUs (AMD EPYC).", "all-electron runs of a free atom in PySCF: a search of its configurations in r²SCAN, and then LDA, PBE0, ωB97M-V, Hartree–Fock, MP2 and CCSD(T), 2 runs (1 atoms): 6 to 141 s each on 16 vCPUs (AMD EPYC).", "all-electron runs of the pair at each distance in PySCF: a search of its configurations in r²SCAN, and then LDA, PBE0, ωB97M-V, Hartree–Fock, MP2 and CCSD(T) (2 atoms): 1,180 s on 16 vCPUs (AMD EPYC).", "a search of the pair's configurations, in all-electron Hartree–Fock in PySCF (2 atoms): 136 s on 16 vCPUs (AMD EPYC).", "all-electron runs of a free atom in PySCF, from each high-spin filling of its s and d orbitals: r²SCAN, LDA, PBE0, ωB97M-V, Hartree–Fock, MP2 and CCSD(T) (1 atoms): 102 s on 16 vCPUs (AMD EPYC).", "a wider search of the pair's configurations, in all-electron r²SCAN in PySCF (2 atoms): 195 s on 16 vCPUs (AMD EPYC).", "all-electron r²SCAN single points without spin in PySCF, of the pair and its atoms (2 atoms): 58 s on 16 vCPUs (AMD EPYC)."]}